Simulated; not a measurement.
{"formula": "Na2PdH2", "space_group": "I4/mmm", "property": "optical response and colour of a metal", "method": {"name": "r²SCAN", "program": "dft", "known_error": "In our tests on 21 metals, its reflectance near 633 nm missed the measured one by 4 percentage points in the median, but by 19 to 28 in copper, TiN and AuAl₂, and in an earlier test by 38 in VN."}, "notes": ["The spectrum is that of independent particles, without local fields or spin–orbit coupling. The free electrons' damping isn't calculated, but taken as 0.1 eV. The transitions between bands are smeared by 0.1 eV, and their lifetimes, which would smooth peaks and dips, are left out.", "A reflectance is a flat surface's at normal incidence, and the colour is that of its mirror reflection in daylight. They and ε are means over polarisations. The film is free-standing and has that mean ε, and the sunlight is AM1.5G. The sphere is far smaller than the wavelength, and a value for a range is a mean over photon energy.", "The lowest plasmon is taken as the first energy at which ε₁ rises through zero with an ε₂ under 2, or under 5 if that zero is sharp. The strongest peak of energy loss can lie far higher."], "structure": {"cell": {"a": 3.541, "c": 11.252}, "sites": [["Na", "4e", 0, 0, 0.3602], ["Pd", "2a", 0, 0, 0], ["H", "4e", 0, 0, 0.1498]], "relaxed_in": "r²SCAN", "starting_structure": "a calculated one from the Materials Project"}, "values": {"unscreened_plasma_energy_of_free_electrons_eV": 1.71, "least_unscreened_plasma_energy_over_polarisations_eV": 0.55, "polarisation_of_plasmon_and_onset": "across c", "lowest_plasmon_eV": 0.46, "interband_onset_eV": 0.65, "width_of_clear_window_above_plasmon_eV": 0.19, "reflectance_percent": {"450 nm": 40, "550 nm": 44, "633 nm": 47, "650 nm": 46}, "permittivity_at_633_nm": {"ε1": -5.0, "ε2": 10}, "interband_ε2": {"0.5 eV": 0.0, "0.75 eV": 5.6, "1 eV": 17, "1.25 eV": 12, "1.5 eV": 10, "2 eV": 8.3, "3 eV": 2.3, "5 eV": 2.3}, "plasmonic_quality_−ε1/ε2_at_633_nm": 0.5, "colour_CIELAB": {"L*": 73, "a*": 0, "b*": 6, "C*": 6}, "sunlight_absorbed_by_an_opaque_piece_percent": 61, "daylight_through_a_10_nm_film_percent": 60, "width_of_hyperbolic_range_eV": 0.17, "absorption_of_a_small_sphere_in_water_um2_per_um3": {"400 to 700 nm": 34, "700 to 1350 nm": 5.0}, "mean_interband_ε2_from_800_to_2500_nm": 10}, "ground_state": {"method": "r²SCAN", "program": "dft", "energy_above_hull_meV_per_atom": 0, "magnetic_order": "none"}, "notes_on_the_results": {"notes": ["The free electrons' plasma energy is 1.71 eV (2.1 across c and 0.6 along c). The plasmon is given for light polarised across c, where the crystal conducts best. With the transitions between bands, the lowest plasmon lies at 0.46 eV, where that polarisation's ε₁ rises through zero and ε₂, with the free electrons' part, is 4.2. With such a loss a zero counts only if its width is under a fifth of its energy, and this one's width is 0.08 eV, which depends on the assumed damping. By axis, the lowest plasmons are: 0.46 eV across c and none under 8 eV (a zero at 0.23 eV is too damped) along c.", "Up to 8 eV, the mean ε₂ of the transitions between bands has local peaks of 17 at 1.0 eV, 15 at 1.8 eV, 3.1 at 5.6 eV and 3.3 at 6.9 eV. For light polarised across c, the ε₂ of the transitions between bands first reaches 1 at 0.65 eV. It stays under 1 from the plasmon up to 0.65 eV, which is a clear window of 0.19 eV.", "At 633 nm, by axis, ε is −9.6 + 15i across c and 4.4 + 0.46i along c. Depending on the polarisation, it reflects 65% across c and 13% along c, a contrast of 52 points.", "Between 0.5 and 5 eV, a small sphere of it in water absorbs with its most prominent peak at 3.28 eV, where its cross-section for each volume is 63 μm² per μm³ and ε is −1.7 + 2.5i for the polarisation that absorbs most. The sphere's plasmon needs ε₁ near −3.5 and a small ε₂.", "From 2.52 eV to 2.69 eV the crystal is hyperbolic: ε₁ is negative for one polarisation and positive for another, and in both larger in size than ε₂. The loss matters least at 2.60 eV, where ε is −3.9 + 3.8i across c and 5.3 + 0.09i along c. Its lower end is set by the negative ε₁, and just beyond it ε is −4.5 + 4.5i across c. Its upper end is set by the negative ε₁, and just beyond it ε is −3.2 + 3.3i across c."]}, "run_times": {"this_property": ["r²SCAN single point with independent-particle optics (5 atoms, 864 k-points, 28 empty bands): 1.9 min on 4 vCPUs (AMD EPYC)."]}}